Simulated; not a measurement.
{"material": "Co(0001) on NbN(001) (rock salt structure)", "family": "metal films on conducting carbides and nitrides", "design": {"metal": "Co(0001)", "substrate": "NbN(001)"}, "interface": "Co(0001) on NbN(001) (rock salt structure)", "metal_structure": "hcp", "model": "A clean film on a clean face, at 0 K. It is strained to a common cell with at least six of its atoms to a layer, and never to a smaller one or a multiple of that, even where the two lattices match, so it usually meets the face at many different sites. The work of adhesion is the work to part them, or twice the metal's surface energy if that is less. The contact angle follows from it by the Young–Dupré equation.", "method": "r²SCAN+rVV10 with PAW at 450 eV, in the DFT code. The learned potential PET-MAD searched for the face's reconstruction and the film's placing, and DFT relaxed the lowest that it found, with the ceramic's lower half held and the film's outer layers rigid. There is no dipole correction. Each material's crystal and surface energy, and an insulator's band edges, were calculated once beforehand, and aren't among this design's timed runs.", "check_against_measurements": {"summary": "The work of adhesion was compared with published wetting, mostly read at second hand (Samsonov 1980, Xiao 1996, Nicholas 1998, Frage 2002, and others). Nearly all is of liquid drops, whose works were divided by 0.78, the median ratio of the liquids' measured tensions to the calculated surface energies. Only six pairs on these crystals were scored, too few for a verdict. Changes between Ag, Cu, Co and Ni on TiN were 0.89 J/m² off, against 1.68 for predicting none. The one change of substrate was 2.7 J/m² off, against a single doubtful angle for Co on ZrN, so the least change is supported only for a change of metal. On TiN and TiC, Ag, Cu, Co and Sn came out 0.5 to 1.2 J/m² too high. Pairs that reacted in the laboratory or were disputed were left out, though some are allowed here, such as Co on TiC. The angle was not scored, and the height is unchecked. Those six are all on the rock salt structure. Two that were found later, Cu on Mo₂C and Ag on Ti₂SnC, were missed by 0.1 and 0.2 J/m². The second was calculated to wet fully, so its value is just twice silver's surface energy. The other structures are unchecked, as are films of Sb, Bi and compounds.", "properties": {"work of adhesion": {"bar": "missed, with an error in a change of 1.30 J/m² where at most 0.45 was allowed, on 4 independent changes where 8 were needed", "least_change_taken_as_resolved": "1.5 J/m²"}}}, "warnings": ["The pair was screened for reactions by a potential with no spin, which can miss this metal's."], "work_of_adhesion_J_per_m2": 2.6, "work_to_part_J_per_m2": 2.6, "work_to_part_before_sides_relax_J_per_m2": 4.89, "work_to_part_by_PET_MAD_J_per_m2": 3.15, "given_back_as_sides_relax_J_per_m2": {"film": 0.03, "ceramic": 2.25}, "contact_angle_degrees": 89, "metal_surface_energy_J_per_m2": 2.55, "ceramic_surface_energy_mean_of_both_faces_J_per_m2": 1.52, "first_layer_above_highest_ceramic_atom_angstrom": 2.24, "first_layer_to_nearest_ceramic_atom": {"Co–N": {"least_angstrom": 2.87, "mean_angstrom": 3.0, "film_atoms": 9, "film_atoms_near_the_least": 9, "near_means_within_angstrom": 0.35}, "Co–Nb": {"least_angstrom": 2.54, "mean_angstrom": 2.61, "film_atoms": 9, "film_atoms_near_the_least": 9, "near_means_within_angstrom": 0.35}}, "in_the_top_angstrom_of_a_cell_of_the_bare_face": "1 N and 1 Nb", "area_angstrom2": 48.5, "film_principal_strains": [0.0315, -0.0075], "angle_as_laid_between_film_shortest_in_plane_bond_and_face_shortest_repeat_degrees": 15.9, "k_mesh": [6, 3, 1], "structure_relaxed_by_PET_MAD": {"cell_angstrom": [[3.113, 3.113, 0.0], [-6.227, 9.34, 0.0], [0.0, 0.0, 26.215]], "elements": ["N", "N", "N", "N", "N", "Nb", "Nb", "Nb", "Nb", "Nb", "N", "N", "N", "N", "N", "Nb", "Nb", "Nb", "Nb", "Nb", "N", "N", "N", "N", "N", "Nb", "Nb", "Nb", "Nb", "Nb", "N", "N", "N", "N", "N", "Nb", "Nb", "Nb", "Nb", "Nb", "Co", "Co", "Co", "Co", "Co", "Co", "Co", "Co", "Co", "Co", "Co", "Co", "Co", "Co", "Co", "Co", "Co", "Co", "Co", "Co", "Co", "Co", "Co", "Co", "Co", "Co", "Co", "Co", "Co", "Co", "Co", "Co", "Co", "Co", "Co", "Co"], "positions_angstrom": [[-1.573, 7.791, 5.5], [-4.687, 7.791, 5.5], [1.54, 1.564, 5.5], [1.54, 4.677, 5.5], [-1.574, 4.677, 5.5], [-3.132, 6.233, 5.794], [-3.132, 9.346, 5.794], [3.095, 3.12, 5.794], [-0.018, 3.12, 5.794], [-0.018, 6.233, 5.794], [-3.113, 6.227, 7.846], [-3.114, 9.34, 7.846], [-0.0, 0.0, 7.846], [0.0, 3.114, 7.846], [-0.0, 6.227, 7.846], [-1.557, 7.784, 7.847], [-4.67, 7.784, 7.847], [1.557, 1.557, 7.847], [1.557, 4.67, 7.847], [-1.557, 4.67, 7.847], [-1.531, 7.859, 10.129], [-4.698, 7.758, 10.12], [1.636, 1.638, 10.13], [1.514, 4.672, 10.123], [-1.542, 4.657, 10.126], [-3.043, 6.266, 10.075], [-3.169, 9.324, 10.08], [0.07, 0.099, 10.077], [-0.008, 3.066, 10.08], [-0.04, 6.266, 10.076], [-3.076, 6.263, 12.143], [-3.131, 9.34, 12.149], [-6.181, 9.401, 12.143], [-0.003, 3.112, 12.149], [-0.001, 6.253, 12.146], [-1.521, 7.83, 12.735], [-4.689, 7.766, 12.717], [-4.616, 10.959, 12.729], [1.545, 4.678, 12.727], [-1.541, 4.693, 12.735], [-0.294, 5.034, 14.856], [-1.035, 2.654, 14.854], [1.457, 3.325, 14.859], [-1.992, 6.771, 14.861], [0.362, 7.529, 14.863], [-3.772, 8.497, 14.851], [-1.358, 9.223, 14.854], [-5.495, 10.286, 14.857], [-3.075, 10.961, 14.853], [-0.643, 6.44, 16.798], [-1.328, 4.062, 16.812], [1.117, 4.742, 16.814], [-2.359, 8.188, 16.803], [-3.085, 5.762, 16.802], [-4.101, 9.92, 16.793], [-1.66, 10.637, 16.812], [0.386, 2.309, 16.794], [-3.421, 12.322, 16.803], [-0.303, 5.068, 18.711], [-0.995, 2.647, 18.711], [1.427, 3.339, 18.711], [-2.033, 6.798, 18.711], [0.389, 7.49, 18.711], [-3.762, 8.528, 18.711], [-1.341, 9.22, 18.711], [-5.492, 10.258, 18.711], [-3.071, 10.949, 18.711], [-0.649, 6.452, 20.715], [-1.341, 4.031, 20.715], [1.081, 4.722, 20.715], [-2.379, 8.182, 20.715], [-3.071, 5.76, 20.715], [-4.108, 9.912, 20.715], [-1.687, 10.604, 20.715], [0.389, 2.301, 20.715], [-3.416, 12.333, 20.715]]}, "structure_relaxed_by_DFT": {"cell_angstrom": [[3.113, 3.113, 0.0], [-6.227, 9.34, 0.0], [0.0, 0.0, 26.215]], "elements": ["N", "N", "N", "N", "N", "Nb", "Nb", "Nb", "Nb", "Nb", "N", "N", "N", "N", "N", "Nb", "Nb", "Nb", "Nb", "Nb", "N", "N", "N", "N", "N", "Nb", "Nb", "Nb", "Nb", "Nb", "N", "N", "N", "N", "N", "Nb", "Nb", "Nb", "Nb", "Nb", "Co", "Co", "Co", "Co", "Co", "Co", "Co", "Co", "Co", "Co", "Co", "Co", "Co", "Co", "Co", "Co", "Co", "Co", "Co", "Co", "Co", "Co", "Co", "Co", "Co", "Co", "Co", "Co", "Co", "Co", "Co", "Co", "Co", "Co", "Co", "Co"], "positions_angstrom": [[-1.573, 7.791, 5.5], [-4.687, 7.791, 5.5], [1.54, 1.564, 5.5], [1.54, 4.677, 5.5], [-1.574, 4.677, 5.5], [-3.132, 6.233, 5.794], [-3.132, 9.346, 5.794], [3.095, 3.12, 5.794], [-0.018, 3.12, 5.794], [-0.018, 6.233, 5.794], [-3.113, 6.227, 7.846], [-3.114, 9.34, 7.846], [0.0, 0.0, 7.846], [0.0, 3.114, 7.846], [0.0, 6.227, 7.846], [-1.557, 7.784, 7.847], [-4.67, 7.784, 7.847], [1.557, 1.557, 7.847], [1.557, 4.67, 7.847], [-1.557, 4.67, 7.847], [-1.578, 7.837, 10.138], [-4.688, 7.736, 10.109], [1.654, 1.638, 10.168], [1.518, 4.674, 10.118], [-1.504, 4.634, 10.132], [-3.049, 6.202, 10.047], [-3.217, 9.338, 10.062], [0.094, 0.112, 10.046], [0.024, 3.012, 10.06], [-0.037, 6.287, 10.05], [-3.08, 6.241, 12.101], [-3.126, 9.326, 12.123], [-6.185, 9.389, 12.106], [0.001, 3.108, 12.116], [0.003, 6.241, 12.102], [-1.532, 7.825, 12.577], [-4.697, 7.754, 12.5], [-4.609, 10.95, 12.59], [1.546, 4.655, 12.536], [-1.541, 4.675, 12.566], [-0.33, 5.005, 14.832], [-1.057, 2.618, 14.809], [1.389, 3.277, 14.842], [-2.065, 6.724, 14.825], [0.322, 7.455, 14.834], [-3.802, 8.468, 14.779], [-1.39, 9.178, 14.842], [-5.562, 10.204, 14.819], [-3.119, 10.902, 14.845], [-0.666, 6.432, 16.784], [-1.357, 4.019, 16.775], [1.078, 4.704, 16.774], [-2.387, 8.161, 16.771], [-3.087, 5.738, 16.788], [-4.125, 9.896, 16.771], [-1.689, 10.598, 16.77], [0.377, 2.277, 16.778], [-3.434, 12.309, 16.788], [-0.354, 5.019, 18.818], [-1.046, 2.597, 18.818], [1.376, 3.289, 18.818], [-2.084, 6.749, 18.818], [0.338, 7.441, 18.818], [-3.814, 8.478, 18.818], [-1.392, 9.17, 18.818], [-5.543, 10.208, 18.818], [-3.122, 10.9, 18.818], [-0.7, 6.403, 20.822], [-1.392, 3.981, 20.822], [1.03, 4.673, 20.822], [-2.43, 8.132, 20.822], [-3.122, 5.711, 20.822], [-4.159, 9.862, 20.822], [-1.738, 10.554, 20.822], [0.338, 2.252, 20.822], [-3.468, 12.284, 20.822]]}, "run_times": ["search of a film's placings with PET-MAD (76 atoms): 61 s on 16 vCPUs (AMD EPYC).", "r²SCAN+rVV10 relaxation of a slab, 6 runs (36 to 76 atoms): 30 to 1,466 s each on 16 vCPUs (AMD EPYC, Intel Xeon)."]}